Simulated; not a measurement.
{"formula": "CaMgNi4", "space_group": "F-43m", "property": "surface energy and work function", "of": {"face": "(1 0 0)", "terminations": ["half a plane of Ni, with Mg at 0.87 Å beneath it as cut", "half a plane of Ni, with Ca at 0.86 Å beneath it as cut"]}, "method": {"name": "r²SCAN on a slab", "program": "dft", "known_error": "In our r²SCAN tests on four faces of Fe and Ni, work functions were 0.25 to 1.0 eV too low, and Fe's mean surface energy matched measurement; other magnets' are untested."}, "notes": ["The slab was started in the crystal's magnetic order, and no other was tried at the face.", "The surface stress is rough: in our test on one face of a metal, it went from 0.8 to 1.9 N/m with the mesh and the thickness.", "The moments are sizes, for each element's outermost atoms, however deep those lie. Each is within a sphere whose radius is about 0.4 of its atom's shortest bond, so a change in that bond at the face changes the value by that alone.", "The cut leaves half of one plane on each side, and a face that ends in a whole plane can have very different values.", "The cut breaks 20.7 Ca–Ni (2.88 Å), 20.7 Mg–Ni (2.88 Å), 16.6 Ni–Ni (2.44 to 2.47 Å) and 8.3 Ca–Mg (3.01 Å) bonds per nm², for the two new faces together.", "The slab's two sides differ, so its energy and stress are their means, and any pair of numbers is in the order of the terminations.", "The slab is bare and stoichiometric. A learned potential (PET-OMat) chose its cut and starting positions, from which r²SCAN relaxed it, with its middle held. A reconstruction may have been missed, and no other thickness was tried."], "caution": "The crystal's structure or ground state is in some doubt; see the notes after the results.", "structure": {"cell": {"a": 6.946}, "sites": [["Ca", "4a", 0, 0, 0], ["Mg", "4c", 0.25, 0.25, 0.25], ["Ni", "16e", 0.6242, 0.6242, 0.6242]], "relaxed_in": "r²SCAN", "starting_structure": "a calculated one from the Materials Project", "slab": {"atoms": 36, "thickness_A": 10.4, "surface_cell": {"a": 4.91, "b": 9.82, "gamma": 90.0}}}, "values": {"mean_surface_energy_J_per_m2": 1.55, "work_function_eV": [4.07, 3.18], "mean_tensile_surface_stress_averaged_over_directions_N_per_m": 1.6, "outer_atoms_move_out_from_slab_middle_A": [{"Ni": -0.17}, {"Ni": -0.24}], "moment_within_spheres_of_topmost_atoms_μB": [{"Ni": 0.64}, {"Ni": 0.45}], "their_moment_within_spheres_in_the_crystal_μB": [{"Ni": 0.39}, {"Ni": 0.39}]}, "ground_state": {"method": "r²SCAN", "program": "dft", "energy_above_hull_meV_per_atom": 7, "magnetic_order": "ferromagnetic"}, "notes_on_the_results": {"notes": ["Another cut of this face gives 1.54 J/m², as the mean of its two sides.", "Another cut of this face gives 1.54 J/m².", "The remaining notes are on the crystal's structure and ground state.", "DFT often gives a metal weak moments that the real one lacks, so this one's may not be real."]}, "run_times": {"this_property": ["The learned potential PET-OMat, first guess at the structure, which DFT may not use (6 atoms): 14 s on 4 vCPUs (Intel Xeon).", "The learned potential PET-OMat, screening and relaxations of candidate slabs, 3 runs (at most 96 atoms): from 33 s (1 face) to 1.9 min (7 faces) on 16 vCPUs, summing to 3.1 min.", "r²SCAN relaxation in a fixed cell, 7 runs (spin-polarised, cell with vacuum, 4 steps): from 29 s (18 atoms, 64 k-points) to 4.1 min (36 atoms, 40 k-points) on 16 vCPUs (AMD EPYC), summing to 18 min.", "r²SCAN single point, 11 runs (spin-polarised): from 52 s (18 atoms, 121 k-points, cell with vacuum) to 5.0 min (36 atoms, 66 k-points, cell with vacuum) on 16 vCPUs (AMD EPYC), summing to 29 min.", "r²SCAN single point, 2 runs (6 atoms, spin-polarised): 2.6 min (2,057 k-points) and 2.8 min (2,299 k-points) on 4 vCPUs (AMD EPYC).", "Together these used 14 vCPU-hours.", "These runs were for 7 cuts of its faces together."]}}